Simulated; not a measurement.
{"formula": "Ba3(VO)2(PO4)4", "space_group": "P-1", "property": "point defect", "of": {"defect": "interstitial O"}, "method": {"name": "r²SCAN supercell at one k-point, searched from several starting structures in PBEsol, relaxed in VASP, given its energies by single points in our DFT code, corrected for its size, and set against HSE06's band edges", "program": "VASP 6.6.1 for the supercells' structures, with our DFT code for their energies, our DFT code for the band edges and the permittivity, and pydefect 0.10.1 for the correction", "known_error": "This sort of defect wasn't checked systematically, but donors' levels deeper than 0.1 eV were 0.4 eV from measured ones on average, and anion vacancies' 0.6 eV; formation energies were 0.5 eV off for Schottky and Frenkel pairs, nearly all in halides, and a like calculation of neutral oxygen vacancies was 0.8 eV off. All those tests but the oxygen vacancies' had VASP's energies for the supercells, and not our DFT code's. The cells weren't relaxed again in our DFT code, which would usually change the energies only slightly. A capture's relaxation and emission peak are more sensitive to that."}, "notes": ["Charges from +2 to −2 were calculated, in a supercell of 81 atoms whose images lie 10.8 Å apart. There, at one mean-value k-point, away from Γ, VASP relaxed 17 defect structures with PBEsol, and then, with r²SCAN, the best at each charge that the defect held. A relaxation stops, often at its first step in the second functional, once it is predicted to gain under 4 meV more in the first or 8 meV in the second, and that gain is counted. One that runs out of steps may have up to 50 meV left. The size correction (after Kumagai and Oba) uses a static permittivity of 8.5 to 15.4 by axis.", "The remaining notes are on the crystal's structure and ground state.", "The gap in r²SCAN is typically 20 to 30% too narrow, by our tests."], "caution": "Some of these results are doubtful; see the notes after them.", "values": {"host_band_gap_eV": 3.22, "stable_charges": [2, 1, 0, -2], "transition_levels": [{"charges": "+2/+1", "above_valence_band_eV": 0.37, "below_conduction_band_eV": 2.85}, {"charges": "+1/0", "above_valence_band_eV": 1.45, "below_conduction_band_eV": 1.77}, {"charges": "0/-2", "above_valence_band_eV": null, "below_conduction_band_eV": null}], "formation_energy_with_fermi_level_at_valence_band_top_eV": {"+2": 0.89, "+1": 1.26, "0": 2.71, "-1": 5.35, "-2": 7.26}, "formation_energy_with_fermi_level_in_mid_gap_eV": 2.71, "growth_for_these_energies": {"chemical_potentials_from_elements_at_0_K_eV": {"O": -0.99}, "in_equilibrium_with": ["solid Ba₂P₂O₇ from the Materials Project", "solid BaVO₂(PO₄) from the Materials Project", "solid BaV(PO₄)₂ from OQMD"]}, "unpaired_electrons": {"+2": 0, "+1": 1, "0": 0, "-2": 0}, "capture_of_a_carrier": {"charge_before": 1, "captures": "electron", "zero_phonon_line_eV": 1.77, "relaxation_energy_eV": null, "mean_phonon_energy_meV": null, "huang_rhys_factor": null, "classical_barrier_to_nonradiative_capture_eV": null, "emission_peak_if_radiative_eV": null, "emission_width_at_300_K_eV": null}}, "structure": {"cell": {"a": 4.747, "b": 8.826, "c": 9.494, "alpha": 89.07, "beta": 77.82, "gamma": 79.05}, "sites": [["Ba", "1a", 0, 0, 0], ["Ba", "2i", 0.421, 0.7863, 0.412], ["V", "2i", 0.2522, 0.5998, 0.7682], ["P", "2i", 0.1906, 0.6288, 0.1348], ["P", "2i", 0.2879, 0.1492, 0.2873], ["O", "2i", -0.0031, 0.7548, 0.2378], ["O", "2i", 0.0055, 0.2041, 0.2263], ["O", "2i", 0.0543, 0.4826, 0.1317], ["O", "2i", 0.2042, 0.1006, 0.4431], ["O", "2i", 0.2399, 0.5433, 0.6098], ["O", "2i", 0.2689, 0.6865, 0.9831], ["O", "2i", 0.4417, 0.2886, 0.2932], ["O", "2i", 0.4748, 0.575, 0.1959], ["O", "2i", 0.4717, 0.0162, 0.1895]], "relaxed_in": "r²SCAN", "starting_structure": "a guess, made by putting other elements into another crystal's structure, and relaxing or resizing it with learned potentials"}, "ground_state": {"method": "r²SCAN", "program": "our DFT code", "energy_above_hull_meV_per_atom": 0, "magnetic_order": "none"}, "notes_on_the_results": {"notes": ["Aligned by the mean electrostatic potential, HSE06's valence-band top lies 0.78 eV below r²SCAN's, and its conduction-band bottom 0.48 eV above r²SCAN's, whose gap is 1.95 eV with the supercell's settings. Unless it is said below, a deep level stays put while those edges move, so its depth changes by that edge's shift.", "The formation energies and levels are from single points in our DFT code with r²SCAN, at the same k-point, on the structures that VASP relaxed: the perfect cell's and the defect's at charges of +2, +1, 0, −1 and −2. The elements' energies are our DFT code's too, as the chemical potentials are. The structures, the spins, the orbitals that decide which states count and the relaxation that follows a capture are VASP's. So are r²SCAN's own gap and band edges above, and the energy by which the perfect crystal traps a carrier, which therefore compares only roughly with the energies here.", "At a charge of −2, it has 1 P at 1.51 Å, and one P atom has moved 1.0 Å towards it. At a charge of 0, it has 1 O at 1.49 Å. At a charge of +1, with one unpaired electron and 89% of the atoms' spin on two O, it has 1 O at 1.34 Å. At a charge of +2, it has 2 O at 1.51 Å, and 2 O atoms have moved 0.6 to 0.7 Å towards it.", "By these energies the crystal can't form from O₂ at 1000 K and 1 bar (−1.10 eV for O), so the growth that needs the least of that gas is taken, whether or not it is the best. From its element at 0 K, whatever else that would form, it costs 0.99 eV less.", "At a charge of +1 the defect can capture an electron from the conduction-band bottom, which frees 1.77 eV. The energy that the atoms then give to phonons is uncertain, since before they move the captured carrier may lie partly in a band, so it isn't given, and nor is what follows from it. Any error in HSE06's gap passes into these energies. The electron is taken from its band's edge, though by this method it first traps itself in this crystal, by 0.70 eV, which would lower the zero-phonon line by as much.", "The level (+2/+1) lies inside r²SCAN's own valence band, and would leave the gap if it moved with that edge to HSE06's. By this method, the last hole at a charge of +2 is bound hardly more deeply, if at all, than one that traps itself in the perfect crystal, which gains 0.83 eV with its self-interaction avoided. So it may belong or pass to the host, and that charge may not be stable. Each charge's spin was chosen at a k-point that splits degenerate levels, and in PBEsol unless another came close there, so a higher one may be the true one. Only its likeliest places were calculated, so a lower one may have been missed. Only the nearest neighbours are listed, so longer bonds may be left out. In such a compound of V, HSE06's gap may be too wide as well as too narrow, and the levels' depths err with it. The edges' error also passes into the formation energies of charged states, and of those with a shallow or localised carrier.", "At one or more charges, the potentials at the distant atoms, on which the correction for the supercell's size is aligned, disagree among themselves. So that correction is unusually uncertain there, and the values that it's likeliest to spoil aren't given."]}, "run_times": {"this_property": ["Our DFT code, r²SCAN single point (27 atoms, 36 k-points): 8 s on 16 vCPUs (Intel Xeon).", "Our DFT code, HSE06 single point with band energies (27 atoms, 36 k-points, bands at 3 k-points): 7.8 min on 32 vCPUs (Intel Xeon).", "Our DFT code, r²SCAN single point with band energies (27 atoms, 63 k-points, bands at 4 k-points): 11 s on 16 vCPUs (Intel Xeon).", "Our DFT code, r²SCAN DFPT Γ-point phonons, permittivity and Born charges with their ground state (27 atoms, 48 k-points, further k-points of its own for the field's response): 2.3 min on 16 vCPUs (Intel Xeon).", "pydefect, finite-size charge corrections, 17 runs: 2 to 4 s each on 4 vCPUs, summing to 41 s.", "Our DFT code, r²SCAN single point, 6 runs (1 k-point): from 16 s (82 atoms) to 2.5 min (82 atoms, spin-polarised, charged cell) on 4 vCPUs (Intel Xeon), summing to 4.2 min.", "Its runs, timed or not, include those on the perfect crystal, and any on an element, but not those behind its hull of competing phases."]}}